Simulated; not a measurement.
{"formula": "C12H22O4Pb", "space_group": "P-1", "property": "electric field gradients and quadrupole couplings", "method": {"name": "r²SCAN+rVV10", "program": "dft", "known_error": "In our tests on 74 crystals, 83 quadrupole couplings of various elements lay typically 10% from the measured ones, and within 25% four times in five, though small ones can be far off."}, "notes": ["The gradients are for atoms at rest. Vzz is the tensor's principal value of largest size. A coupling is the size of eQVzz/h, for the isotope's tabulated quadrupole moment Q (Stone, IAEA, INDC(NDS)-0833, 2021). A site's number counts its element's sites in the structure's order.", "Spin–orbit coupling is left out, which can move the gradients at and beside Pb. In our tests it moved some heavy elements' by next to nothing, and Bi's in Bi₂Se₃ by over half.", "We haven't compared a gradient at Pb with measurement, so the known error doesn't cover it.", "Our tests had no ²H. Where water or a CH₃, NH₃ or NH₄ group turns, a measured coupling is an average, and can be far smaller.", "The remaining notes are on the crystal's structure and ground state.", "The gap in r²SCAN+rVV10 is typically 20 to 30% too narrow, by our tests.", "With spin–orbit coupling a gap in r²SCAN+rVV10 is usually too narrow, so it needn't be nearer the real one than the gap without."], "caution": "Some of these results are doubtful; see the notes after them.", "structure": {"cell": {"a": 4.591, "b": 7.131, "c": 20.38, "alpha": 86.55, "beta": 85.18, "gamma": 89.7}, "sites": [["Pb", "2i", 0.2207, 0.2521, 0.4647], ["H", "2i", 0.05, 0.4367, 0.2256], ["H", "2i", 0.0311, 0.3067, -0.0074], ["H", "2i", 0.111, 0.4504, 0.099], ["H", "2i", 0.1867, 0.8708, 0.9638], ["H", "2i", 0.1269, 0.6909, 0.301], ["H", "2i", 0.1873, 0.208, 0.2261], ["H", "2i", 0.1577, 0.7205, 0.1744], ["H", "2i", 0.2302, 0.8895, 0.8371], ["H", "2i", 0.2343, 0.2175, 0.0999], ["H", "2i", 0.2808, 0.9114, 0.7123], ["H", "2i", 0.2473, 0.9256, 0.2993], ["H", "2i", 0.3073, 0.6355, 0.9659], ["H", "2i", 0.2421, 0.1537, 0.8908], ["H", "2i", 0.2935, 0.9493, 0.1742], ["H", "2i", 0.2844, 0.1714, 0.7651], ["H", "2i", 0.3611, 0.6588, 0.8387], ["H", "2i", 0.3376, 0.1679, 0.6369], ["H", "2i", 0.4228, 0.6867, 0.7127], ["H", "2i", 0.4436, 0.8158, 0.0666], ["H", "2i", 0.3946, 0.379, 0.8929], ["H", "2i", 0.4306, 0.4094, 0.6392], ["H", "2i", 0.4222, 0.4, 0.7645], ["C", "2i", 0.0155, 0.7107, 0.7749], ["C", "2i", 0.0366, 0.3043, 0.0994], ["C", "2i", 0.0864, 0.736, 0.6494], ["C", "2i", 0.1141, 0.7252, 0.963], ["C", "2i", 0.16, 0.7425, 0.8378], ["C", "2i", 0.216, 0.7635, 0.7135], ["C", "2i", 0.2774, 0.7514, 0.4224], ["C", "2i", 0.3221, 0.7794, 0.2991], ["C", "2i", 0.3602, 0.8015, 0.1737], ["C", "2i", 0.4485, 0.2302, 0.8894], ["C", "2i", 0.4816, 0.7331, 0.3611], ["C", "2i", 0.5121, 0.7481, 0.2358], ["O", "2i", 0.1721, 0.9099, 0.4348], ["O", "2i", 0.1705, 0.3269, 0.3495], ["O", "2i", 0.2106, 0.6066, 0.4602], ["O", "2i", 0.2324, 0.7796, 0.5949]], "relaxed_in": "r²SCAN+rVV10", "starting_structure": "a measured one from the Crystallography Open Database"}, "values": {"sites": {"Pb": {"Vzz_1e21_V_per_m2": -24.8, "asymmetry": 0.46}, "H1": {"Vzz_1e21_V_per_m2": 2.74, "asymmetry": 0.02, "isotope": "2H", "quadrupole_coupling_size_MHz": 0.19, "highest_NQR_line_MHz": 0.143}, "H2": {"Vzz_1e21_V_per_m2": 2.83, "asymmetry": 0.02, "isotope": "2H", "quadrupole_coupling_size_MHz": 0.195, "highest_NQR_line_MHz": 0.148}, "H3": {"Vzz_1e21_V_per_m2": 2.72, "asymmetry": 0.02, "isotope": "2H", "quadrupole_coupling_size_MHz": 0.188, "highest_NQR_line_MHz": 0.142}, "H4": {"Vzz_1e21_V_per_m2": 2.79, "asymmetry": 0.03, "isotope": "2H", "quadrupole_coupling_size_MHz": 0.193, "highest_NQR_line_MHz": 0.146}, "H5": {"Vzz_1e21_V_per_m2": 2.72, "asymmetry": 0.04, "isotope": "2H", "quadrupole_coupling_size_MHz": 0.188, "highest_NQR_line_MHz": 0.143}, "H6": {"Vzz_1e21_V_per_m2": 2.74, "asymmetry": 0.02, "isotope": "2H", "quadrupole_coupling_size_MHz": 0.19, "highest_NQR_line_MHz": 0.143}, "H7": {"Vzz_1e21_V_per_m2": 2.73, "asymmetry": 0.02, "isotope": "2H", "quadrupole_coupling_size_MHz": 0.189, "highest_NQR_line_MHz": 0.143}, "H8": {"Vzz_1e21_V_per_m2": 2.72, "asymmetry": 0.03, "isotope": "2H", "quadrupole_coupling_size_MHz": 0.188, "highest_NQR_line_MHz": 0.142}, "H9": {"Vzz_1e21_V_per_m2": 2.72, "asymmetry": 0.02, "isotope": "2H", "quadrupole_coupling_size_MHz": 0.188, "highest_NQR_line_MHz": 0.142}, "H10": {"Vzz_1e21_V_per_m2": 2.75, "asymmetry": 0.04, "isotope": "2H", "quadrupole_coupling_size_MHz": 0.19, "highest_NQR_line_MHz": 0.145}, "H11": {"Vzz_1e21_V_per_m2": 2.71, "asymmetry": 0.02, "isotope": "2H", "quadrupole_coupling_size_MHz": 0.187, "highest_NQR_line_MHz": 0.141}, "H12": {"Vzz_1e21_V_per_m2": 2.79, "asymmetry": 0.03, "isotope": "2H", "quadrupole_coupling_size_MHz": 0.193, "highest_NQR_line_MHz": 0.146}, "H13": {"Vzz_1e21_V_per_m2": 2.79, "asymmetry": 0.03, "isotope": "2H", "quadrupole_coupling_size_MHz": 0.193, "highest_NQR_line_MHz": 0.146}, "H14": {"Vzz_1e21_V_per_m2": 2.73, "asymmetry": 0.02, "isotope": "2H", "quadrupole_coupling_size_MHz": 0.189, "highest_NQR_line_MHz": 0.143}, "H15": {"Vzz_1e21_V_per_m2": 2.7, "asymmetry": 0.03, "isotope": "2H", "quadrupole_coupling_size_MHz": 0.187, "highest_NQR_line_MHz": 0.141}, "H16": {"Vzz_1e21_V_per_m2": 2.71, "asymmetry": 0.02, "isotope": "2H", "quadrupole_coupling_size_MHz": 0.187, "highest_NQR_line_MHz": 0.141}, "H17": {"Vzz_1e21_V_per_m2": 2.68, "asymmetry": 0.02, "isotope": "2H", "quadrupole_coupling_size_MHz": 0.185, "highest_NQR_line_MHz": 0.14}, "H18": {"Vzz_1e21_V_per_m2": 2.64, "asymmetry": 0.03, "isotope": "2H", "quadrupole_coupling_size_MHz": 0.182, "highest_NQR_line_MHz": 0.138}, "H19": {"Vzz_1e21_V_per_m2": 2.82, "asymmetry": 0.02, "isotope": "2H", "quadrupole_coupling_size_MHz": 0.195, "highest_NQR_line_MHz": 0.147}, "H20": {"Vzz_1e21_V_per_m2": 2.81, "asymmetry": 0.03, "isotope": "2H", "quadrupole_coupling_size_MHz": 0.194, "highest_NQR_line_MHz": 0.147}, "H21": {"Vzz_1e21_V_per_m2": 2.76, "asymmetry": 0.04, "isotope": "2H", "quadrupole_coupling_size_MHz": 0.191, "highest_NQR_line_MHz": 0.145}, "H22": {"Vzz_1e21_V_per_m2": 2.73, "asymmetry": 0.03, "isotope": "2H", "quadrupole_coupling_size_MHz": 0.188, "highest_NQR_line_MHz": 0.143}, "C1": {"Vzz_1e21_V_per_m2": -0.44, "asymmetry": 0.87}, "C2": {"Vzz_1e21_V_per_m2": -0.38, "asymmetry": 0.6}, "C3": {"Vzz_1e21_V_per_m2": 4.19, "asymmetry": 0.44}, "C4": {"Vzz_1e21_V_per_m2": 0.39, "asymmetry": 0.4}, "C5": {"Vzz_1e21_V_per_m2": -0.27, "asymmetry": 0.09}, "C6": {"Vzz_1e21_V_per_m2": -0.78, "asymmetry": 0.93}, "C7": {"Vzz_1e21_V_per_m2": 4.13, "asymmetry": 0.47}, "C8": {"Vzz_1e21_V_per_m2": 0.82, "asymmetry": 0.78}, "C9": {"Vzz_1e21_V_per_m2": -0.41, "asymmetry": 0.64}, "C10": {"Vzz_1e21_V_per_m2": 0.38, "asymmetry": 0.16}, "C11": {"Vzz_1e21_V_per_m2": -0.78, "asymmetry": 0.51}, "C12": {"Vzz_1e21_V_per_m2": -0.33, "asymmetry": 0.22}, "O1": {"Vzz_1e21_V_per_m2": -12.7, "asymmetry": 0.55, "Vzz_axis": "at 89° to its shortest bond (to C)", "isotope": "17O", "quadrupole_coupling_size_MHz": 7.84, "highest_NQR_line_MHz": 2.23}, "O2": {"Vzz_1e21_V_per_m2": -10.4, "asymmetry": 0.66, "Vzz_axis": "at 83° to its shortest bond (to C)", "isotope": "17O", "quadrupole_coupling_size_MHz": 6.43, "highest_NQR_line_MHz": 1.8}, "O3": {"Vzz_1e21_V_per_m2": -11.3, "asymmetry": 0.75, "Vzz_axis": "at 89° to its shortest bond (to C)", "isotope": "17O", "quadrupole_coupling_size_MHz": 6.97, "highest_NQR_line_MHz": 1.92}, "O4": {"Vzz_1e21_V_per_m2": -10.0, "asymmetry": 0.93, "Vzz_axis": "at 86° to its shortest bond (to C)", "isotope": "17O", "quadrupole_coupling_size_MHz": 6.21, "highest_NQR_line_MHz": 1.66}}}, "ground_state": {"method": "r²SCAN+rVV10", "program": "dft", "energy_above_hull_meV_per_atom": 56, "magnetic_order": "none"}, "notes_on_the_results": {"notes": ["By Löwdin's projections, O1's p orbital along the axis of Vzz holds 1.82 electrons, and the two across it 1.51 each on average; O2's p orbital along the axis of Vzz holds 1.76 electrons, and the two across it 1.52 each on average; O3's p orbital along the axis of Vzz holds 1.78 electrons, and the two across it 1.52 each on average. These counts move charge from anions to cations, so they compare only between sites with like neighbours, and to about 0.03 electron. In our tests such counts followed large changes of a gradient, but not always those of about 10%.", "Where the asymmetry is near 1, Vzz's sign and axis say little."]}, "run_times": {"this_property": ["r²SCAN+rVV10 single point with electric field gradients (78 atoms, 64 k-points): 29 s on 16 vCPUs (AMD EPYC).", "r²SCAN+rVV10 single point (78 atoms, 64 k-points): 48 s on 16 vCPUs (AMD EPYC).", "Together these used 21 vCPU-minutes."]}}